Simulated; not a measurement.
{"formula": "SbP4O12", "space_group": "C2/c", "property": "Mössbauer parameters", "of": {"nucleus": "121Sb"}, "method": {"name": "r²SCAN", "program": "dft", "known_error": "In our tests its isomer shifts missed 16 measured ones by 0.5 mm/s on average, and its quadrupole couplings missed 83 measured ones of various elements, three of them Sb's, by 10% in the median."}, "notes": ["The parameters are for atoms at rest. Velocities are for the γ ray of 37.13 keV. The coupling is eQVzz, for the ground level's tabulated quadrupole moment Q of −543 mb (Stone, IAEA, INDC(NDS)-0833, 2021).", "The isomer shift is against InSb, from the density at the nucleus by a straight line that is fitted to the measured shifts of 16 sites. In our tests that line put InSb itself at +0.47 mm/s, and not at zero. How well it ranks similar crystals hasn't been tested.", "Spin–orbit coupling is left out, which can move the gradients at and beside Sb. In our tests it moved some heavy elements' by next to nothing, and Bi's in Bi₂Se₃ by over half."], "caution": "The crystal's structure or ground state is in some doubt; see the notes after the results.", "values": {"sites": {"Sb": {"isomer_shift_mm_per_s": -3.6, "quadrupole_coupling_mm_per_s": 4.79, "Vzz_1e21_V_per_m2": -10.9, "asymmetry": 0.49, "Vzz_axis": "at 36° to its shortest bond (to O)"}}}, "structure": {"cell": {"a": 11.973, "b": 8.571, "c": 10.128, "beta": 118.96}, "sites": [["Sb", "4c", 0.25, 0.25, 0], ["P", "8f", 0.016, 0.2303, 0.4778], ["P", "8f", 0.1845, -0.0016, 0.6986], ["O", "8f", 0.041, 0.3696, 0.4163], ["O", "8f", 0.0539, 0.2316, 0.9289], ["O", "8f", 0.0593, 0.0984, 0.153], ["O", "8f", 0.1468, 0.1359, 0.5814], ["O", "8f", 0.2181, 0.3987, 0.8172], ["O", "8f", 0.2315, 0.0598, 0.8555]], "relaxed_in": "r²SCAN", "starting_structure": "a calculated one from the Materials Project"}, "ground_state": {"method": "r²SCAN", "program": "dft", "energy_above_hull_meV_per_atom": 78, "magnetic_order": "none"}, "notes_on_the_results": {"notes": ["By Löwdin's projections, Sb's valence shell holds 1.47 s and 1.53 p electrons, of which the p orbital along the axis of Vzz holds 0.55 electrons, and the two across it 0.49 each on average. These counts move charge from anions to cations, so they compare only between sites with like neighbours, and to about 0.03 electron. In our tests an imbalance of under 0.2 electron followed the gradient poorly. In a few test crystals an s electron was worth about −19 mm/s of shift, and a p electron +1.", "The remaining notes are on the crystal's structure and ground state.", "Another structure of this formula, one from the Materials Project in space group C2/c too but with its atoms arranged differently, lies 36 meV per atom below the crystal.", "The ground state's bands, in r²SCAN, touch or overlap only slightly, and that functional can close a real gap."]}, "run_times": {"this_property": ["r²SCAN single point with electric field gradients, 2 runs (34 atoms): 26 s (128 k-points) and 4.2 min (245 k-points) on 16 vCPUs (Intel Xeon).", "r²SCAN single point (34 atoms, 245 k-points): 51 s on 16 vCPUs (Intel Xeon).", "Together these used 87 vCPU-minutes."]}}